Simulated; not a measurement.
{"formula": "Mn6OF11", "space_group": "Amm2", "property": "magnetic ground state among collinear orders", "method": {"name": "r²SCAN+U (U = 1.7 eV on Mn)", "program": "dft", "known_error": "On oxides and halides with a U in our tests, it told rightly whether a magnet has a net moment or is an antiferromagnet in 158 of 184, missed measured ordered moments by 0.3 μB on average, and gave an order to 10 of 11 that really have none. Its competing phases and elements may have used any of our builds. Put on one zero, their energies agreed within 0.13 meV per atom in nine of ten, but about one magnetic run in fifty ended in another state."}, "notes": ["The moments are spins alone, and a site's is that within a sphere whose radius is about 0.4 of its atom's shortest bond.", "A label such as Mn1 counts that element's sites, in the structure's order.", "The polarisation is averaged over about 0.1 eV."], "caution": "Some of these results are doubtful; see the notes after them.", "structure": {"cell": {"a": 3.252, "b": 20.811, "c": 6.782}, "sites": [["Mn", "2a", 0, 0, 0], ["Mn", "2b", 0.5, 0, 0.4624], ["Mn", "4d", 0, 0.1653, 0.4964], ["Mn", "4e", 0.5, 0.1669, 0.9953], ["O", "2a", 0, 0, 0.2901], ["F", "2a", 0, 0, 0.6836], ["F", "4d", 0, 0.1649, 0.1914], ["F", "4d", 0, 0.1679, 0.8009], ["F", "4e", 0.5, 0.0642, 0.9838], ["F", "4e", 0.5, 0.1004, 0.5037], ["F", "4e", 0.5, 0.232, 0.4954]], "relaxed_in": "r²SCAN+U (U = 1.7 eV on Mn)", "starting_structure": "a calculated one from the Alexandria database"}, "values": {"magnetic_order": "ferrimagnetic", "kind_of_order_is_decided_in_this_method": false, "net_moment_μB_per_formula_unit": 9.0, "magnetisation_T": 0.46, "site_moments_μB": {"Mn1": 3.91, "Mn2": 3.87, "Mn3": -4.21, "Mn4": 4.24, "O": -0.15, "F4": 0.07}, "spin_polarisation_at_fermi_level_percent": 100, "whole_band_gap_of_the_insulating_spin_eV": 3.79, "list_of_orders": [{"order": "the ground state's order (spins opposed in none of the Mn1–Mn1 pairs at 3.27 Å, all of the Mn3–Mn4 pairs at 3.76 Å, all of the Mn2–Mn3 pairs at 3.81 Å, all of the Mn3–Mn4 pairs at 3.85 Å and none of the Mn1–Mn2 pairs at 4.00 Å)", "energy_meV_per_magnetic_atom": -10.8}, {"order": "spins opposed in none of the Mn1–Mn1 pairs at 3.27 Å, all of the Mn3–Mn4 pairs at 3.76 Å, none of the Mn2–Mn3 pairs at 3.81 Å, all of the Mn3–Mn4 pairs at 3.85 Å and none of the Mn1–Mn2 pairs at 4.00 Å", "energy_meV_per_magnetic_atom": -8.5}, {"order": "spins opposed in none of the Mn1–Mn1 pairs at 3.27 Å, all of the Mn3–Mn4 pairs at 3.76 Å, all of the Mn2–Mn3 pairs at 3.81 Å, none of the Mn3–Mn4 pairs at 3.85 Å and none of the Mn1–Mn2 pairs at 4.00 Å", "energy_meV_per_magnetic_atom": -7.5}, {"order": "parallel spins", "energy_meV_per_magnetic_atom": 0}, {"order": "spins opposed in all of the Mn1–Mn1 pairs at 3.27 Å, half of the Mn3–Mn4 pairs at 3.76 Å, half of the Mn2–Mn3 pairs at 3.81 Å, half of the Mn3–Mn4 pairs at 3.85 Å and half of the Mn1–Mn2 pairs at 4.00 Å", "energy_meV_per_magnetic_atom": 20}]}, "ground_state": {"method": "r²SCAN+U", "program": "dft", "energy_above_hull_meV_per_atom": 33}, "notes_on_the_results": {"notes": ["By their coarse meshes of k-points, the list's energies can be several meV off.", "Another structure of this formula, one from the Materials Project in space group P-1, lies 22 meV per atom below the crystal.", "Spins are parallel out to 3.53 Å, and opposed in all of the Mn3–Mn4 pairs at 3.76 Å and in all of the Mn2–Mn3 pairs at 3.81 Å.", "This is the lowest state found from 36 collinear starts. The list's distances and energies, per Mn, are from rougher runs with fewer k-points, on the structure relaxed from parallel spins. With the two compared states relaxed and with the full k-points, this state lies 11.2 meV per Mn below parallel spins. The list leaves out further states, from −6.4 up.", "The electrons with a U may settle in several states, and this is the lowest that a search found in this cell.", "The ground state's Fermi level lies about 0.7 eV below a gap of about 2.3 eV, with 1 hole between them for every 18 atoms. It is a half-metal, with its gap in the minority spin.", "The crystal comes out as a metal with its U, which suits insulators: a U favours moments, and an order of charges or orbitals that would open a gap can be missed."]}}